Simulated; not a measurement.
{"formula": "VNi4Zn", "space_group": "C2/m", "property": "relaxed structure and formation energy", "method": {"name": "r²SCAN", "program": "dft", "known_error": "On alloys and other crystals with few anions or none in our tests, it missed measured formation enthalpies by 0.05 eV per atom and volumes by 1.5% on average. Its competing phases and elements may have used any of our builds. Put on one zero, their energies agreed within 0.13 meV per atom in nine of ten, but about one magnetic run in fifty ended in another state."}, "notes": ["A learned potential took the relaxation's first steps, and DFT finished it. No distortion of lower symmetry was looked for, except any that an order of spins or orbitals brings, so the crystal may be unstable against one.", "The hull is built from a list of measured and predicted phases of these elements, in the same method. Most of those were relaxed by a learned potential and then loosely by DFT, which in a few left the potential's cell as it was.", "In our tests the cohesive energies of 22 transition metals missed by 0.4 eV per atom on average, and a compound carries its elements' errors in proportion.", "The states at the Fermi level are averaged over about 0.1 eV.", "A label such as Ni1 counts that element's sites, in the structure's order.", "The formation energy is relative to bcc V, ferromagnetic fcc Ni and hcp Zn.", "Our list of phases has no other structure of this formula, so none was compared."], "structure": {"cell": {"a": 8.379, "b": 2.513, "c": 7.005, "beta": 114.87}, "sites": [["V", "2a", 0, 0, 0], ["Ni", "4i", 0.3287, 0, 0.1641], ["Ni", "4i", 0.3336, 0, 0.6668], ["Zn", "2c", 0, 0, 0.5]], "relaxed_in": "r²SCAN", "before_relaxation": {"source": "a calculated one from the Alexandria database", "space_group": "C2/m", "cell": {"a": 8.463, "b": 2.542, "c": 7.127, "beta": 115.01}, "sites": [["V", "2a", 0, 0, 0], ["Ni", "4i", 0.329, 0, 0.1635], ["Ni", "4i", 0.3333, 0, 0.6677], ["Zn", "2c", 0, 0, 0.5]]}}, "values": {"formation_energy_eV_per_atom": -0.143, "energy_above_hull_meV_per_atom": 91, "cohesive_energy_eV_per_atom": 4.27, "band_gap_eV": 0.0, "states_at_fermi_level_per_eV_per_atom": 0.8, "unenhanced_sommerfeld_coefficient_mJ_per_K2_per_mol_of_atoms": 1.88, "density_g_per_cm3": 8.71, "volume_Å3_per_atom": 11.15, "magnetic_order": "none", "dimensions_of_bonding": 3, "is_polar": false, "nearest_neighbours_Å": {"Ni–Ni": 2.46, "Ni–Zn": 2.5, "V–Ni": 2.5}, "neighbours": {"V": "10 Ni (6 at 2.50 and 4 at 2.52 Å) and 2 V at 2.51 Å [cuboctahedron]", "Ni1": "7 Ni at 2.46 to 2.57 Å, 3 V (1 at 2.50 and 2 at 2.52 Å) and 2 Zn at 2.52 Å [cuboctahedron]", "Ni2": "7 Ni at 2.49 to 2.57 Å, 2 V at 2.50 Å and 3 Zn (2 at 2.50 and 1 at 2.54 Å) [cuboctahedron]", "Zn": "10 Ni (4 at 2.50, 4 at 2.52 and 2 at 2.54 Å) and 2 Zn at 2.51 Å [cuboctahedron]"}, "shortest_distances_of_other_pairs_Å": {"V–Zn": 3.5}, "lowest_mixture_of_other_formulas": [{"formula": "VNi3", "space_group": "I4/mmm", "share_of_atoms": 0.667, "formation_energy_eV_per_atom": -0.223, "structure_is_from": "the Materials Project"}, {"formula": "NiZn", "space_group": "P4/mmm", "share_of_atoms": 0.333, "formation_energy_eV_per_atom": -0.254, "structure_is_from": "the Materials Project"}], "energy_above_that_mixture_meV_per_atom": 91}, "notes_on_the_results": {"notes": ["No lower state came from starting with parallel or opposed spins."]}, "run_times": {"relaxation_and_ground_state": ["The learned potential PET-OMat, first guess at the structure, which DFT may not use (6 atoms): 9 s on 4 vCPUs (Intel Xeon).", "r²SCAN single point, 15 runs (6 atoms): from 10 s (800 k-points, light settings) to 45 s (735 k-points, spin-polarised, light settings) on 4 vCPUs, summing to 5.7 min.", "r²SCAN single point, 5 runs (12 atoms, spin-polarised, light settings): from 13 s (480 k-points) to 20 s (400 k-points) on 16 vCPUs, summing to 81 s.", "r²SCAN relaxation (6 atoms, 600 k-points, 6 steps): 10 s on 16 vCPUs (AMD EPYC).", "r²SCAN single point with band energies (6 atoms, 735 k-points, bands at 860 k-points): 7 s on 16 vCPUs (AMD EPYC).", "Together these used 49 vCPU-minutes."]}}